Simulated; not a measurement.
{"formula": "Na2Pb3PuSe6", "space_group": "C2/m", "property": "magnetic ground state among collinear orders", "method": {"name": "r²SCAN+rVV10", "program": "dft", "known_error": "On compounds of Ce, Yb and the actinides in our tests, it told rightly whether a magnet has a net moment or is an antiferromagnet in 29 of 41, and gave moments to 30 of 43 that have no magnetic order."}, "notes": ["The moments are spins alone, and a site's is that within a sphere whose radius is about 0.4 of its atom's shortest bond.", "A label such as Se1 counts that element's sites, in the structure's order.", "A partly filled 5f shell has several states in r²SCAN, and a calculation can end in one that is up to 0.1 eV per atom above the lowest, with another gap and another ranking of the magnetic orders.", "The moments on plutonium are the spins alone, without the orbital moment, which opposes the spin and is usually as large or larger. The real moments on plutonium, and their order, may be quite different, or they may vanish. With five 5f electrons plutonium's real moment is about 1 μB at most, and with six it is zero, so a larger spin here doesn't mean a larger real moment.", "r²SCAN puts the filled 5f levels of plutonium too high and the empty ones too low, so the real gap may be much wider than r²SCAN's. The ground state leaves out spin–orbit coupling, which may narrow or close its gap."], "caution": "Some of these results are doubtful; see the notes after them.", "structure": {"cell": {"a": 7.385, "b": 12.647, "c": 7.392, "beta": 108.83}, "sites": [["Na", "4g", 0, 0.167, 0], ["Pb", "2c", 0, 0, 0.5], ["Pb", "4h", 0, 0.3343, 0.5], ["Pu", "2b", 0, 0.5, 0], ["Se", "4i", 0.2637, 0, 0.2442], ["Se", "8j", 0.2366, 0.3429, 0.231]], "relaxed_in": "r²SCAN+rVV10", "starting_structure": "a calculated one from the Alexandria database"}, "values": {"magnetic_order": "antiferromagnetic", "kind_of_order_is_decided_in_this_method": true, "net_moment_μB_per_formula_unit": 0.0, "site_moments_μB": {"Pu": [4.31, -4.31], "Se1": [0.05, -0.05], "Se2": [0.06, -0.06]}, "list_of_orders": [{"order": "the ground state's order (spins opposed in all of the Pu–Pu pairs at 7.30 Å, none at 7.34 Å and all at 7.46 Å)", "energy_meV_per_magnetic_atom": -10.8}, {"order": "spins opposed in half of the Pu–Pu pairs at 7.30 Å, all at 7.34 Å and none at 7.46 Å", "energy_meV_per_magnetic_atom": -8.7}, {"order": "spins opposed in half of the Pu–Pu pairs at 7.30 Å, all at 7.34 Å and all at 7.46 Å", "energy_meV_per_magnetic_atom": -6.9}, {"order": "spins opposed in all of the Pu–Pu pairs at 7.30 Å, none at 7.34 Å and none at 7.46 Å", "energy_meV_per_magnetic_atom": -6.4}, {"order": "parallel spins", "energy_meV_per_magnetic_atom": 0}]}, "ground_state": {"method": "r²SCAN+rVV10", "program": "dft", "energy_above_hull_meV_per_atom": 8}, "notes_on_the_results": {"notes": ["By their coarse meshes of k-points, the list's energies can be several meV off.", "Spins are opposed in all of the Pu–Pu pairs at 7.32 Å and in half at 7.39 Å. With its spins parallel, the net moment is 4.00 μB per formula unit, which counts the spin outside the spheres too.", "This is the lowest state found from six collinear starts. The list's distances and energies, per Pu, are from rougher runs with fewer k-points, on the structure relaxed from parallel spins. With the two compared states relaxed and with the full k-points, this state lies 7.1 meV per Pu below parallel spins. The list leaves out further states, from +12.5 up.", "Its bands and formation energy have no values with spin–orbit coupling, since the further runs for that didn't find the crystal's gap again, even without the coupling.", "The sizes of their spin moments in μB with the coupling, and in brackets without it, are: Pu 4.05 (4.32)."]}}